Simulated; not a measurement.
{"formula": "FeRhPtZn", "space_group": "F-43m", "property": "relaxed structure and formation energy", "method": {"name": "r²SCAN", "program": "our DFT code", "known_error": "On magnetic metals in our tests, it missed measured formation enthalpies by 0.08 eV per atom and volumes by 2% on average. Its competing phases and elements may have used any of our builds. Put on one zero, their energies agreed within 0.13 meV per atom in nine of ten, but about one magnetic run in fifty ended in another state."}, "notes": ["A learned potential took the relaxation's first steps, and DFT finished it. No distortion of lower symmetry was looked for, except any that an order of spins or orbitals brings, so the crystal may be unstable against one.", "The values with spin–orbit coupling rest on a further run, with no atom moved and the spins started along c. All the others leave it out. In our tests on six compounds, our DFT code and VASP differed by 0.01 eV per atom on average in the coupling's effect on the formation energy.", "The hull is built from a list of measured and predicted phases of these elements, in the same method. Most of those were relaxed by a learned potential and then loosely by DFT, which in a few left the potential's cell as it was.", "In our tests the cohesive energies of 22 transition metals missed by 0.4 eV per atom on average, and a compound carries its elements' errors in proportion.", "The states at the Fermi level are averaged over about 0.1 eV.", "Our list of phases has no other structure of this formula, so none was compared.", "r²SCAN puts the magnetic metals Cr, Fe and Co too low in energy beside many of their compounds, so one that has been made can seem unstable, most of all where that element is among its competing phases. In our tests, the formation energies of CoSb, Co₂P, Zr₂Co, HfCo₂, FeGe, FeSi and Cr₃Si lay about 0.1 to 0.2 eV per atom above measured ones, but those of Pt's alloys with Cr or Fe (CrPt₃, FePt, FePt₃ and Fe₃Pt) lay about as far below.", "r²SCAN can give a metal moments that are too large, or that the real one lacks, and can choose the wrong order."], "caution": "Some of these results are doubtful; see the notes after them.", "structure": {"cell": {"a": 6.028}, "sites": [["Fe", "4a", 0, 0, 0], ["Rh", "4c", 0.25, 0.25, 0.25], ["Pt", "4d", 0.75, 0.75, 0.75], ["Zn", "4b", 0.5, 0.5, 0.5]], "relaxed_in": "r²SCAN", "before_relaxation": {"source": "a calculated one from the Alexandria database", "space_group": "F-43m", "cell": {"a": 6.079}, "sites": [["Fe", "4a", 0, 0, 0], ["Rh", "4c", 0.25, 0.25, 0.25], ["Pt", "4d", 0.75, 0.75, 0.75], ["Zn", "4b", 0.5, 0.5, 0.5]]}}, "values": {"formation_energy_eV_per_atom": -0.432, "energy_above_hull_meV_per_atom": 17, "cohesive_energy_eV_per_atom": 4.75, "band_gap_eV": 0.0, "states_at_fermi_level_per_eV_per_atom": 0.83, "unenhanced_sommerfeld_coefficient_mJ_per_K2_per_mol_of_atoms": 1.95, "density_g_per_cm3": 12.71, "volume_Å3_per_atom": 13.69, "magnetic_order": "ferromagnetic", "kind_of_order_is_decided_in_this_method": true, "net_moment_μB_per_formula_unit": 4.31, "formation_energy_with_spin_orbit_eV_per_atom": -0.421, "band_gap_with_spin_orbit_eV": 0.0, "states_at_fermi_level_with_spin_orbit_per_eV_per_atom": 0.65, "dimensions_of_bonding": 3, "is_polar": false, "nearest_neighbours_Å": {"Fe–Pt": 2.61, "Fe–Rh": 2.61, "Rh–Zn": 2.61}, "neighbours": {"Fe": "4 Rh at 2.61 Å, 4 Pt at 2.61 Å and 6 Zn at 3.01 Å", "Rh": "4 Zn at 2.61 Å, 4 Fe at 2.61 Å and 6 Pt at 3.01 Å", "Pt": "4 Fe at 2.61 Å, 4 Zn at 2.61 Å and 6 Rh at 3.01 Å", "Zn": "4 Rh at 2.61 Å, 4 Pt at 2.61 Å and 6 Fe at 3.01 Å"}, "lowest_mixture_of_other_formulas": [{"formula": "Fe3Rh4Zn", "space_group": "R-3m", "share_of_atoms": 0.5, "formation_energy_eV_per_atom": -0.339, "structure_is_by_analogy": true}, {"formula": "PtZn", "space_group": "P4/mmm", "share_of_atoms": 0.375, "formation_energy_eV_per_atom": -0.632, "structure_is_from": "the Materials Project"}, {"formula": "FePt", "space_group": "P4/mmm", "share_of_atoms": 0.125, "formation_energy_eV_per_atom": -0.341, "structure_is_from": "the Materials Project"}], "energy_above_that_mixture_meV_per_atom": 17}, "repeats": [{"of": "relaxation and ground state", "report": ["VASP relaxed FeRhPtZn again in r²SCAN, from our DFT code's structure but with its own starting spins, with VASP's own PAW files and energies of the elements. Our DFT code's values are in brackets.", "It has space group F-43m, with a = 6.028 Å (6.028 Å).", "Formation energy: −0.431 eV per atom (−0.432).", "Volume: 13.69 Å³ per atom (13.69).", "Gap: 0.00 eV (0.00).", "Net moment: 4.26 μB per formula unit (4.31).", "Largest site moment: 3.44 μB (3.45).", "Magnetism: ferromagnetic, with a net moment of 4.26 μB per formula unit (μ₀M = 0.907 T). The moments within atomic spheres, whose radii are about 0.4 of each atom's shortest bond and so grow with it, are Fe 3.44, Rh 0.62, Pt 0.30 μB.", "This is the lowest state found from seven collinear starts. On the structure relaxed from parallel spins, rougher runs with fewer k-points give the states these energies in meV per Fe, by the share of Fe–Fe pairs that are opposed: parallel, 0; 1/3 at 4.26 Å and 1/3 at 6.03 Å, +50; 2/3 at 4.26 Å and none at 6.03 Å, +76; 2/3 at 4.26 Å and 1/3 at 6.03 Å, +80. With each relaxed and with the full k-points, the best other state of short period (2/3 at 4.26 Å and none at 6.03 Å) lies 65 meV per Fe higher. An order that turns over less often, as with two layers up and two down, or unevenly, as with one spin in four, lies closer to parallel spins, at +50 meV per Fe in the rougher runs, but isn't counted as the best other state. The list leaves out further states, from +114 up."], "run_times": {"this_calculation": ["The learned potential PET-OMat, finite-difference Hessian to precondition DFT's relaxation, 4 runs: from 7 s to 11 s (both of those: 8 atoms) on 4 vCPUs (AMD EPYC), summing to 40 s."]}}], "notes_on_the_results": {"notes": ["The formation energy is relative to ferromagnetic bcc Fe, fcc Rh, fcc Pt and hcp Zn.", "Spin–orbit coupling's change in the states at the Fermi level is so large that it may come from a sharp peak in the density of states, and is then unreliable."]}, "run_times": {"relaxation_and_ground_state": ["The learned potential PET-OMat, first guess at the structure, which DFT may not use (4 atoms): 10 s on 4 vCPUs (AMD EPYC).", "Our DFT code, r²SCAN single point, 8 runs: from 6 s (4 atoms, 9×9×9 k-mesh, light settings) to 32 s (8 atoms, 810 k-points, spin-polarised) on 4 vCPUs (AMD EPYC), summing to 1.7 min.", "Our DFT code, r²SCAN single point, 3 runs (16 atoms, spin-polarised): from 13 s (256 k-points, light settings) to 16 s (432 k-points) on 16 vCPUs (AMD EPYC), summing to 43 s.", "Our DFT code, r²SCAN relaxation (4 atoms, 9×9×9 k-mesh, spin-polarised, 4 steps): 12 s on 4 vCPUs (AMD EPYC).", "Our DFT code, r²SCAN relaxation, 3 runs (spin-polarised): from 11 s (4 atoms, 16×16×16 k-mesh, 2 steps) to 17 s (16 atoms, 196 k-points, 4 steps) on 16 vCPUs (AMD EPYC), summing to 43 s.", "Our DFT code, r²SCAN single point with band energies (4 atoms, 16×16×16 k-mesh, bands at 145 k-points, spin-polarised): 26 s on 4 vCPUs (AMD EPYC).", "Our DFT code, r²SCAN single point with density of states (4 atoms, 14×14×14 k-mesh, spin-polarised): 22 s on 4 vCPUs (AMD EPYC).", "Our DFT code, r²SCAN+SOC single point with density of states (4 atoms, 14×14×14 k-mesh): 34 s on 16 vCPUs (AMD EPYC).", "Together these used 44 vCPU-minutes."]}}